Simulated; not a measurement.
{"material": "amorphous In₃₈Zn₃₇Al₂₅ oxide", "family": "amorphous oxide semiconductors", "design": {"base": "In", "second": "Al", "second_percent": 25, "third": "Zn", "third_percent": 37, "fourth": null, "fourth_percent": 0}, "nominal_atomic_percent": {"Al": 10.8, "In": 16.41, "O": 56.8, "Zn": 15.98}, "method": "One cell of this glass, which learned potentials quenched from the melt and DFT then relaxed. One cell's values scatter about the glass's. Springs kept the hot anions from pairing. So fast a quench leaves more disorder than a real glass has, and the composition may really crystallise or unmix. VASP then calculated the cells in r²SCAN+rVV10 at one k-point, without spin. A cell counts as relaxed if no force is over 0.15 eV/Å. A learned potential proposes how the ions follow a strain or a field, and directions in which it slides are pinned. That can leave one cell's modulus a fifth too high. The moduli are Voigt's averages, an upper bound. Neighbours are counted within 1.32 times the cation's usual distance to its three nearest anions, and their means are over the cations. The mean bond length averages each kind of bond's median. The formation energy is from the elements' crystals and molecules, whose runs had their own cutoff and k-meshes, with no correction. The electrons' responses are plain r²SCAN's. ε∞ is from our DFT code, by perturbation theory on a 3×3×3 mesh, with the cells as VASP had relaxed them. The ions' part of κ is VASP's, with Born charges from a finite field at one k-point. The spectrum is VASP's, of independent electrons on a 3×3×3 mesh, with the empty bands raised by HSE06's shift. Tauc's line is fitted where α is 30,000 to 200,000 per cm, and no gap is given where it ends well below the cells' lowest transitions. The index is at 633 nm, from our DFT code's ε∞, with that spectrum's dispersion.", "check_against_measurements": {"summary": "Against measurements on dense films and bulk glasses of oxides and oxynitrides, this method's mean error, and its root-mean-square error in a change, were: density 1% low and 5% (45 cases); Young's modulus 18% low and 21% (29 cases); index 1% high and 3% (34 cases); dielectric constant κ 3% low and 37% (76 cases); Tauc gap 13% low and 23% (31 cases, and 1 with no value). Over amorphous materials of all sorts, they were 1% high and 2% for 50 bond lengths, and 1% high and 13% for 53 coordination numbers. No formation energy or thermal conductivity was compared. Those cases had ε∞ from VASP's finite field at one k-point, so the index and κ with our DFT code's ε∞ haven't been compared with measurements.", "properties": {"density": {"bar": "met", "least_change_taken_as_resolved": "12%"}, "Young's modulus": {"bar": "missed, with an error in a change of 21% (23% among films), against a bar of 11% and 64% for predicting no change", "least_change_taken_as_resolved": "26%"}, "refractive index": {"bar": "missed, with an error in a change of 4.1% among films, against a bar of 3.5% and 19% for predicting no change", "least_change_taken_as_resolved": "7%"}, "dielectric constant κ": {"bar": "missed, with an error in a change of 37% (45% among films), against a bar of 15% and 90% for predicting no change", "least_change_taken_as_resolved": "57%"}, "mean bond length": {"bar": "missed, with an error in a change of 2.7% among films, against a bar of 2% and 22% for predicting no change", "least_change_taken_as_resolved": "4%"}, "mean coordination number": {"bar": "missed, with an error in a change of 13% (15% among films), against a bar of 10% and 69% for predicting no change", "least_change_taken_as_resolved": "17%"}}}, "atoms_in_the_cell": {"Al": 11, "In": 17, "O": 58, "Zn": 16}, "density_g_per_cm3": 5.48, "youngs_modulus_gpa": 107.982, "mean_coordination": 4.818, "mean_bond_length_angstrom": 2.025, "formation_energy_ev_per_atom": -2.096, "static_dielectric_constant": 11.734, "refractive_index": 1.981, "bulk_modulus_gpa": 103.288, "shear_modulus_gpa": 40.725, "electronic_dielectric_constant": 3.777, "hse06_gap_between_levels_at_gamma_ev": 2.924, "failures": [], "structure_from_the_learned_potential": {"cubic_cell_side_angstrom": 10.865, "positions_angstrom": {"Al": [[1.194, 0.109, 5.122], [7.068, 8.729, 5.855], [8.029, 3.671, 3.629], [0.145, 3.171, 2.708], [4.668, 2.091, 8.442], [3.017, 10.044, 7.476], [10.69, 8.63, 0.995], [9.405, 8.458, 8.94], [6.458, 2.057, 0.728], [6.171, 5.026, 0.84], [3.713, 2.621, 0.086]], "In": [[6.043, 1.691, 3.654], [9.583, 0.465, 3.067], [1.709, 7.458, 9.155], [7.884, 3.148, 7.23], [1.323, 10.576, 10.232], [10.802, 3.187, 5.614], [6.55, 6.868, 3.434], [1.878, 6.014, 4.446], [4.342, 7.147, 6.372], [2.92, 7.868, 2.022], [2.721, 4.523, 7.921], [5.233, 4.236, 5.625], [4.095, 9.604, 4.304], [10.842, 8.499, 6.066], [4.606, 10.498, 0.351], [10.404, 5.345, 8.074], [1.417, 5.277, 0.703]], "O": [[2.283, 10.534, 3.84], [4.136, 9.189, 6.448], [6.131, 8.804, 4.36], [0.866, 4.179, 3.975], [2.847, 0.875, 0.452], [3.568, 6.535, 8.278], [8.089, 9.297, 9.806], [3.196, 5.363, 5.917], [2.653, 3.557, 1.157], [10.616, 0.887, 9.773], [1.156, 5.394, 9.516], [7.102, 2.959, 2.327], [5.146, 1.455, 10.24], [7.691, 0.281, 3.801], [2.833, 7.066, 0.075], [5.376, 8.997, 10.01], [4.097, 3.07, 6.883], [7.063, 3.213, 5.071], [9.547, 2.778, 3.743], [6.764, 4.837, 7.7], [7.387, 8.091, 1.955], [3.955, 0.588, 7.821], [9.234, 3.754, 8.97], [4.389, 9.309, 2.093], [8.047, 1.738, 0.056], [6.335, 1.908, 7.802], [0.669, 7.027, 7.392], [9.594, 9.977, 1.399], [3.46, 3.134, 9.303], [7.217, 10.265, 6.711], [3.304, 7.658, 4.223], [8.312, 5.416, 3.353], [4.376, 3.202, 3.935], [9.415, 4.804, 6.188], [5.931, 0.622, 1.73], [8.886, 6.775, 8.687], [2.434, 5.876, 2.446], [0.833, 3.643, 7.503], [10.365, 10.487, 4.879], [6.076, 6.338, 10.467], [1.54, 9.987, 6.52], [5.932, 6.123, 5.289], [0.409, 1.472, 2.355], [0.205, 7.205, 4.486], [7.921, 4.886, 0.453], [4.757, 0.688, 4.927], [9.523, 1.877, 6.819], [8.427, 7.648, 5.525], [5.318, 3.508, 0.575], [10.696, 6.926, 1.337], [5.391, 5.642, 2.268], [10.809, 8.634, 10.036], [6.312, 7.863, 7.25], [10.509, 4.077, 1.274], [1.475, 1.776, 5.423], [9.698, 9.402, 7.517], [2.543, 9.416, 9.054], [1.432, 9.383, 1.267]], "Zn": [[1.937, 0.344, 2.126], [3.313, 2.13, 5.256], [10.619, 2.289, 8.504], [7.558, 6.34, 6.81], [6.561, 9.366, 8.487], [9.138, 3.307, 0.031], [6.915, 8.119, 0.141], [9.067, 0.057, 6.473], [9.247, 5.769, 1.605], [8.96, 0.093, 10.629], [7.55, 5.469, 9.392], [6.868, 9.807, 2.662], [9.5, 6.158, 4.733], [4.476, 7.172, 9.861], [3.832, 4.395, 2.495], [5.633, 0.505, 6.637]]}}, "structure_relaxed_by_dft": {"cubic_cell_side_angstrom": 10.857, "positions_angstrom": {"Al": [[1.188, 0.098, 5.118], [7.073, 8.725, 5.852], [8.02, 3.67, 3.623], [0.151, 3.171, 2.71], [4.668, 2.085, 8.44], [3.016, 10.036, 7.476], [10.674, 8.628, 1.0], [9.393, 8.454, 8.939], [6.451, 2.063, 0.731], [6.16, 5.033, 0.835], [3.707, 2.62, 0.088]], "In": [[6.037, 1.686, 3.653], [9.572, 0.47, 3.068], [1.707, 7.445, 9.141], [7.876, 3.145, 7.225], [1.32, 10.556, 10.236], [10.788, 3.187, 5.611], [6.546, 6.867, 3.434], [1.88, 6.016, 4.451], [4.349, 7.141, 6.37], [2.907, 7.862, 2.021], [2.723, 4.516, 7.912], [5.232, 4.228, 5.626], [4.1, 9.593, 4.299], [10.811, 8.487, 6.052], [4.597, 10.487, 0.348], [10.396, 5.34, 8.074], [1.419, 5.273, 0.704]], "O": [[2.281, 10.507, 3.84], [4.138, 9.185, 6.448], [6.128, 8.792, 4.363], [0.859, 4.19, 3.98], [2.842, 0.876, 0.445], [3.559, 6.532, 8.267], [8.082, 9.289, 9.805], [3.199, 5.352, 5.913], [2.644, 3.548, 1.161], [10.621, 0.891, 9.766], [1.141, 5.391, 9.513], [7.099, 2.95, 2.321], [5.139, 1.459, 10.234], [7.682, 0.288, 3.802], [2.825, 7.06, 0.076], [5.372, 8.996, 10.001], [4.1, 3.058, 6.879], [7.064, 3.206, 5.07], [9.54, 2.782, 3.74], [6.737, 4.827, 7.691], [7.389, 8.08, 1.953], [3.943, 0.592, 7.819], [9.221, 3.752, 8.957], [4.388, 9.293, 2.089], [8.039, 1.74, 0.052], [6.336, 1.899, 7.798], [0.675, 7.01, 7.365], [9.585, 9.977, 1.406], [3.465, 3.144, 9.296], [7.214, 10.254, 6.718], [3.309, 7.647, 4.233], [8.297, 5.415, 3.352], [4.38, 3.193, 3.934], [9.384, 4.808, 6.193], [5.912, 0.629, 1.729], [8.886, 6.769, 8.686], [2.43, 5.868, 2.449], [0.834, 3.646, 7.489], [10.352, 10.467, 4.869], [6.073, 6.334, 10.452], [1.541, 9.974, 6.518], [5.935, 6.112, 5.281], [0.412, 1.474, 2.359], [0.209, 7.21, 4.465], [7.909, 4.879, 0.456], [4.741, 0.684, 4.919], [9.52, 1.885, 6.811], [8.44, 7.657, 5.511], [5.311, 3.512, 0.576], [10.686, 6.919, 1.326], [5.383, 5.651, 2.263], [10.804, 8.636, 10.027], [6.317, 7.844, 7.238], [10.504, 4.077, 1.277], [1.457, 1.772, 5.401], [9.691, 9.392, 7.515], [2.546, 9.403, 9.054], [1.43, 9.377, 1.27]], "Zn": [[1.951, 0.361, 2.133], [3.302, 2.123, 5.26], [10.621, 2.284, 8.498], [7.555, 6.311, 6.777], [6.558, 9.354, 8.481], [9.139, 3.307, 0.032], [6.911, 8.111, 0.137], [9.065, 0.067, 6.478], [9.238, 5.764, 1.601], [8.945, 0.098, 10.614], [7.546, 5.46, 9.38], [6.871, 9.802, 2.653], [9.504, 6.149, 4.714], [4.472, 7.172, 9.852], [3.83, 4.393, 2.503], [5.634, 0.502, 6.618]]}}, "run_times": ["r²SCAN response to a field in our DFT code, 4 runs (102 to 104 atoms): 30 to 31 s each on one H100."]}